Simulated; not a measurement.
{"series": "Wet etching of SiF₃–OSiH₃, with 6 further water molecules", "what_changes": "the etchant", "about": "These values are gathered from the members' own records, and the series may have further members that aren't given here. A pair of members is compared in the methods that have both. The methods disagree on it if two put it in opposite orders, each by more than any stated margin, and it's otherwise too close to tell if one is within that margin. Signs are counted likewise. A percentage is null where the mean size is within the margin. Agreement between methods doesn't show that they're right.", "quantities": [{"quantity": "the free-energy barrier at 25 °C, in kJ/mol, as the largest rise from the separate reactants, their complex or an intermediate", "methods_and_checks": ["Each cluster is a free molecule, whose name gives the bond that breaks after a dash, or as atoms 1 and 2 of its SMILES, and one step's rate isn't a film's etch rate. The functionals' values are def2-TZVPD single points by PySCF 2.15.1, in SMD water unless another continuum is named, on B3LYP-D4's structures, which a learned potential proposed, and with B3LYP-D4's vibrations. Any CCSD(T) is Psi4 1.11's DLPNO, with MP2's correction to the basis limit and ωB97M-V's solvation. The separate reactants are the cluster alone, and the etchant with its waters, each at 1 mol/L but for water, which is pure. Every method's barrier is along the path whose top is the lowest found by ωB97M-V, though it may start from a minimum beside that path, and every method's highest free energy is on that same path, which needn't be the lowest by the other methods. These calculations missed their check against measurements. ωB97M-V's barriers are 13 kJ/mol (17%) off on average for molecules in water, and order 49 of 53 clearly different pairs rightly, but its differences are about as far off as the measured ones are large. Against films' etch rates it's 27 kJ/mol (30%) off for Si, Ge and their compounds, and 44 (54%) too low for metals' oxides. It orders only 24 of 35 clear pairs of films rightly, and wrongly makes nitride faster than silica in dilute HF, and Ge slower than Si in H₂O₂.", {"for": ["OH⁻", "H₃O⁺ (hydrolysis)"], "about": "Water's own path also runs in such a bath, so a barrier above water's doesn't mean that this etchant slows the step."}, {"for": ["H₃O⁺ (hydrolysis)"], "about": "H₃O⁺ has to stay beside the bond, and one of its own few waters attacks, so its barrier is probably higher than in a bath. "}], "members": [{"member": "water", "note": "Associative. Its record lists a doubt.", "ωB97M-V": 31.7, "PBE0-D3(BJ)": 27.7, "r²SCAN-D4": 28.5, "LC-ωPBE-D3(BJ)": 33.6, "ωB97M-V in C-PCM": 33.6}, {"member": "OH⁻", "note": "Associative.", "ωB97M-V": 52.5, "PBE0-D3(BJ)": 52.0, "r²SCAN-D4": 42.6, "ωB97M-V in C-PCM": 55.2}, {"member": "H₃O⁺ (hydrolysis)", "note": "Associative. Its record lists a doubt.", "PBE0-D3(BJ)": 43.0, "r²SCAN-D4": 38.8, "LC-ωPBE-D3(BJ)": 50.4, "ωB97M-V in C-PCM": 59.4}, {"member": "HF", "note": "Associative. Its record lists a doubt.", "ωB97M-V": 31.9, "PBE0-D3(BJ)": 34.6, "r²SCAN-D4": 26.3, "LC-ωPBE-D3(BJ)": 34.1, "ωB97M-V in C-PCM": 47.8}, {"member": "F⁻", "note": "Associative. Its record lists a doubt.", "ωB97M-V": 34.2, "PBE0-D3(BJ)": 35.5, "r²SCAN-D4": 30.1, "LC-ωPBE-D3(BJ)": 38.6, "ωB97M-V in C-PCM": 36.2}, {"member": "HF₂⁻", "note": "Associative.", "ωB97M-V": 29.4, "PBE0-D3(BJ)": 36.3, "r²SCAN-D4": 31.5, "LC-ωPBE-D3(BJ)": 31.8, "ωB97M-V in C-PCM": 35.3}, {"member": "H₃PO₄", "note": "Associative.", "ωB97M-V": 42.6, "PBE0-D3(BJ)": 48.0, "r²SCAN-D4": 39.2, "LC-ωPBE-D3(BJ)": 46.9, "ωB97M-V in C-PCM": 58.5}]}, {"quantity": "the path's highest free energy above the separate reactants at 25 °C, in kJ/mol", "methods_and_checks": ["Each cluster is a free molecule, whose name gives the bond that breaks after a dash, or as atoms 1 and 2 of its SMILES, and one step's rate isn't a film's etch rate. The functionals' values are def2-TZVPD single points by PySCF 2.15.1, in SMD water unless another continuum is named, on B3LYP-D4's structures, which a learned potential proposed, and with B3LYP-D4's vibrations. Any CCSD(T) is Psi4 1.11's DLPNO, with MP2's correction to the basis limit and ωB97M-V's solvation. The separate reactants are the cluster alone, and the etchant with its waters, each at 1 mol/L but for water, which is pure. Every method's barrier is along the path whose top is the lowest found by ωB97M-V, though it may start from a minimum beside that path, and every method's highest free energy is on that same path, which needn't be the lowest by the other methods. These calculations missed their check against measurements. ωB97M-V's barriers are 13 kJ/mol (17%) off on average for molecules in water, and order 49 of 53 clearly different pairs rightly, but its differences are about as far off as the measured ones are large. Against films' etch rates it's 27 kJ/mol (30%) off for Si, Ge and their compounds, and 44 (54%) too low for metals' oxides. It orders only 24 of 35 clear pairs of films rightly, and wrongly makes nitride faster than silica in dilute HF, and Ge slower than Si in H₂O₂.", {"for": ["OH⁻", "H₃O⁺ (hydrolysis)"], "about": "Water's own path also runs in such a bath, so a barrier above water's doesn't mean that this etchant slows the step."}, {"for": ["H₃O⁺ (hydrolysis)"], "about": "H₃O⁺ has to stay beside the bond, and one of its own few waters attacks, so its barrier is probably higher than in a bath. "}], "members": [{"member": "water", "ωB97M-V": 26.2, "PBE0-D3(BJ)": 27.4, "r²SCAN-D4": 21.1, "LC-ωPBE-D3(BJ)": 27.1, "ωB97M-V in C-PCM": 33.6}, {"member": "OH⁻", "ωB97M-V": 36.1, "PBE0-D3(BJ)": 37.9, "r²SCAN-D4": 30.9, "LC-ωPBE-D3(BJ)": 42.8, "ωB97M-V in C-PCM": 34.3}, {"member": "H₃O⁺ (hydrolysis)", "PBE0-D3(BJ)": 43.0, "r²SCAN-D4": 38.8, "LC-ωPBE-D3(BJ)": 50.4, "ωB97M-V in C-PCM": 59.4}, {"member": "HF", "ωB97M-V": 31.9, "PBE0-D3(BJ)": 34.6, "r²SCAN-D4": 26.3, "LC-ωPBE-D3(BJ)": 34.1, "ωB97M-V in C-PCM": 47.8}, {"member": "F⁻", "ωB97M-V": 34.2, "PBE0-D3(BJ)": 35.5, "r²SCAN-D4": 29.3, "LC-ωPBE-D3(BJ)": 38.6, "ωB97M-V in C-PCM": 36.2}, {"member": "HF₂⁻", "ωB97M-V": 29.4, "PBE0-D3(BJ)": 36.3, "r²SCAN-D4": 31.5, "LC-ωPBE-D3(BJ)": 31.8, "ωB97M-V in C-PCM": 35.3}, {"member": "H₃PO₄", "ωB97M-V": 42.2, "PBE0-D3(BJ)": 48.0, "r²SCAN-D4": 37.8, "LC-ωPBE-D3(BJ)": 46.9, "ωB97M-V in C-PCM": 58.5}]}, {"quantity": "the free energy of the whole reaction with the neutral reagent, between separate molecules with no explicit water at 25 °C, in kJ/mol", "methods_and_checks": ["Each cluster is a free molecule, whose name gives the bond that breaks after a dash, or as atoms 1 and 2 of its SMILES, and one step's rate isn't a film's etch rate. The functionals' values are def2-TZVPD single points by PySCF 2.15.1, in SMD water unless another continuum is named, on B3LYP-D4's structures, which a learned potential proposed, and with B3LYP-D4's vibrations. Any CCSD(T) is Psi4 1.11's DLPNO, with MP2's correction to the basis limit and ωB97M-V's solvation. The separate reactants are the cluster alone, and the etchant with its waters, each at 1 mol/L but for water, which is pure.", "Against eight measured equilibria, ωB97M-V's net reactions are 28 kJ/mol (109%) too favourable for the four in which HF replaces a borate's OH, and 6 (47%) off on average for the rest.", {"for": ["HF"], "about": "Against the NBS tables (Wagman et al., J. Phys. Chem. Ref. Data 11, Suppl. 2, 1982), ωB97M-V in SMD hydrates a lone HF 14 kJ/mol (43%) too weakly, and a water 4 kJ/mol (16%) too strongly, which by itself makes the side with HF too high."}], "members": [{"member": "water", "ωB97M-V": 1.5, "PBE0-D3(BJ)": 1.7, "r²SCAN-D4": 0.1, "LC-ωPBE-D3(BJ)": 3.7, "CCSD(T)": 4.0, "ωB97M-V in C-PCM": 2.2}, {"member": "HF", "ωB97M-V": -10.3, "PBE0-D3(BJ)": -9.0, "r²SCAN-D4": -14.7, "LC-ωPBE-D3(BJ)": -5.9, "CCSD(T)": -10.4, "ωB97M-V in C-PCM": -7.1}, {"member": "H₃PO₄", "ωB97M-V": 25.9, "PBE0-D3(BJ)": 25.7, "r²SCAN-D4": 24.9, "LC-ωPBE-D3(BJ)": 26.6, "CCSD(T)": 26.6, "ωB97M-V in C-PCM": 27.4}], "agreement": {"margin": 4.0, "all methods": {"on_each_member's_sign": {"agree": 2, "disagree": 0, "too_close_to_tell": 1}, "on_each_pair's_order": {"agree": 3, "disagree": 0}}, "PBE0-D3(BJ) against ωB97M-V": {"on_each_member's_sign": {"agree": 2, "disagree": 0, "too_close_to_tell": 1}, "on_each_pair's_order": {"agree": 3, "disagree": 0}, "mean_difference": 0.433, "mean_absolute_difference_as_percent_of_the_mean_size": 4.5, "mean_absolute_difference_in_changes_between_members_as_percent_of_their_mean_size": 4.1}, "r²SCAN-D4 against ωB97M-V": {"on_each_member's_sign": {"agree": 2, "disagree": 0, "too_close_to_tell": 1}, "on_each_pair's_order": {"agree": 3, "disagree": 0}, "mean_difference": -2.27, "mean_absolute_difference_as_percent_of_the_mean_size": 18.0, "mean_absolute_difference_in_changes_between_members_as_percent_of_their_mean_size": 9.4}, "LC-ωPBE-D3(BJ) against ωB97M-V": {"on_each_member's_sign": {"agree": 2, "disagree": 0, "too_close_to_tell": 1}, "on_each_pair's_order": {"agree": 3, "disagree": 0}, "mean_difference": 2.43, "mean_absolute_difference_as_percent_of_the_mean_size": 19.4, "mean_absolute_difference_in_changes_between_members_as_percent_of_their_mean_size": 10.2}, "CCSD(T) against ωB97M-V": {"on_each_member's_sign": {"agree": 2, "disagree": 0, "too_close_to_tell": 1}, "on_each_pair's_order": {"agree": 3, "disagree": 0}, "mean_difference": 1.03, "mean_absolute_difference_as_percent_of_the_mean_size": 8.8, "mean_absolute_difference_in_changes_between_members_as_percent_of_their_mean_size": 7.2}, "ωB97M-V in C-PCM against ωB97M-V": {"on_each_member's_sign": {"agree": 2, "disagree": 0, "too_close_to_tell": 1}, "on_each_pair's_order": {"agree": 3, "disagree": 0}, "mean_difference": 1.8, "mean_absolute_difference_as_percent_of_the_mean_size": 14.3, "mean_absolute_difference_in_changes_between_members_as_percent_of_their_mean_size": 6.9}}}]}